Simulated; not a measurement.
{"formula": "Ti4BC2", "space_group": "Cmcm", "property": "orbital make-up of the electronic states", "method": {"name": "r²SCAN, with Löwdin's projections of the states", "program": "our DFT code", "known_error": "In our tests on 61 crystals, our DFT code and VASP agreed within 0.05 eV on a centre and 1 point on a share nine times in ten, but another choice of orbitals often changes a share by 10 to 60% of itself, and typically moves a centre by 0.1 eV, or by 0.3 for an early metal's d and 0.7 for a metal's p."}, "notes": ["Our DFT code projects the states on free atoms' orbitals, made orthogonal by Löwdin's method, and our own script averages over energy, so counts and shares are approximate.", "A shell's centre is the mean energy of the middle 80% of its filled states, over all its element's atoms, and its marks are the means around their 10% and 90% points. Its count includes its share of the bonds, so a formally empty shell has one too.", "Energies are from the Fermi level, and states are counted down to −17 eV. A shell may have gaps between its marks, so its centre is a mean and needn't be a level. Weight in a distant band can pull a mark far out, and the centre too.", "Densities of states are of both spins, and are converged to about 5%, except beside narrow peaks and in dips. Those at the Fermi level are averaged over about 0.1 eV, so beside a steep edge they take in its tail.", "The rest of the states lies in shells that aren't named, such as most elements' outer s, or in no orbital, as between the atoms. Most metals' empty p shells aren't projected on, so their neighbours' counts and shares take in part of that weight."], "structure": {"cell": {"a": 3.076, "b": 10.133, "c": 10.384}, "sites": [["Ti", "4a", 0, 0, 0], ["Ti", "4c", 0, 0.448, 0.25], ["Ti", "8f", 0, 0.2687, 0.6161], ["B", "4c", 0, 0.1086, 0.25], ["C", "8f", 0, 0.3637, 0.0624]], "relaxed_in": "r²SCAN", "starting_structure": "a calculated one from the Alexandria database"}, "values": {"filled_shells": {"Ti 3d": {"electrons_per_atom": 2.8, "centre_eV": -2.31, "lower_mark_eV": null, "upper_mark_eV": -0.4}, "B 2p": {"electrons_per_atom": 2.7, "centre_eV": -2.14, "lower_mark_eV": -4.2, "upper_mark_eV": -1.1}, "C 2p": {"electrons_per_atom": 3.4, "centre_eV": -3.29, "lower_mark_eV": -4.7, "upper_mark_eV": -1.9}}, "states_at_the_fermi_level_per_eV_per_atom": 0.53, "mean_states_per_eV_per_atom_in_ranges_from_the_fermi_level": {"−1.5 to 0 eV": 0.41, "−0.3 to 0 eV": 0.5, "0 to 0.3 eV": 0.49, "0 to 1.5 eV": 0.46}, "shares_at_the_fermi_level_percent": {"Ti 3d": 85, "B 2p": 6, "C 2p": 4, "the rest": 5}, "states_at_the_fermi_level_per_eV_per_atom_of_its_element": {"Ti 3d": 0.78, "B 2p": 0.22, "C 2p": 0.078}}, "ground_state": {"method": "r²SCAN", "program": "our DFT code", "energy_above_hull_meV_per_atom": 86, "magnetic_order": "none"}, "notes_on_the_results": {"notes": ["Part of Ti 3d lies far down, among the s bands, which pull its lower mark down to −6.4 eV, so that isn't given as a value.", "Within 1.5 eV of the Fermi level the density of states, per eV and atom and averaged over about 0.1 eV, is highest (0.89) at the lower end of that range. Within 1.5 eV of the Fermi level it is lowest (0.13) at −1.20 eV."]}, "run_times": {"this_property": ["Our DFT code, r²SCAN single point with density of states (14 atoms, 576 k-points, 3,388-point k-mesh for the density of states): 69 s on 16 vCPUs (Intel Xeon)."]}}